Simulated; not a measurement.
{"title": "The resistivity that dilute O adds to Al3Nb", "method": "Plane-wave PAW DFT in our DFT code, at 570 eV with a Fermi–Dirac smearing of 0.1 eV. In a small cell of 64 sites, r²SCAN relaxed each defect from one or more shaken starts with no symmetry, and the lowest end was searched for lower electronic and magnetic states in each functional but LAK, which is run without spin, and only where r²SCAN finds no moment. A moment that gains under 0.01 eV is dropped. That form, and up to two within 0.2 eV of it, were then relaxed with their symmetry held in a large cell of 256 sites at the crystal's own lattice, which chose between them. The resistivity is that of a lone defect in the infinite metal, to all orders in the large cell's self-consistent potential (on 4×4×4 k-points), and is averaged over its equivalent sites and orientations. One at.% is one defect for each 100 of the crystal's atoms. The final runs, which give the resistivities, moments and energies (but for those of the next lowest ends), have a smearing of 0.03 eV instead, unless a doubt says otherwise. They start from the structures and moments that were found with 0.1 eV, and have no spin where there were no moments. PBEsol, RPBE and LAK take the same structure, scaled to their own volume of the crystal. It's the cold, dilute limit, with no phonons, clusters or Kondo effect, and with no spin–orbit coupling unless that is named.", "our tests": "In our r²SCAN tests on about ten symmetric defects in six good metals, a denser mesh or a smearing of 0.04 eV changed the resistivity by at most 2%, and a cell of half the size by at most 4% (or 5% for one very weak scatterer). On 28 impurities' places, about twice as many fresh starts of the same kinds found nothing lower by more than about 0.01 eV, but other kinds of start often did. The functionals' spread is no bound on the error. In the cases that have a smearing of 0.03 eV and a denser mesh, one or three fewer divisions changed about 1,000 resistivities with no moment by a median 0.1%, and none by over 10%. Of those with a moment, they changed 2 of 164 in compounds by over 10%, and 8 of 57 in elements. In nonmagnetic hosts they changed the cells' moments by a median 6%, and about one in six by over 20%. The lab check had a smearing of 0.1 eV. Every guest between the sites also had a separate search, which began with it in a host atom's place. That found a lower form for about one in twelve, all in compounds, and their records give that form or tell of it. About half of all the guests between the sites also had a wider search in VASP, which led to a form lower than ours for about 4% of them, so some of the rest probably have one too. Where H, B, C, N, O, F, P, S, Cl or Ar stands for a host atom, it was also searched from farther off that site. That found a lower form or pair at about one site in five, as their records say. Other guests had that search only in a few roomy hosts. About 600 of the searched sites also had a wider search in VASP, which led to a still lower form or pair at about 4% of them, so some of the rest probably have one too.", "lab check": "This method passed its lab check on elemental metals. The main method differed from the measured residual resistivities of 67 solutes and vacancies, in 12 elemental metals, by 30% on average, where our limit for passing is 35%. The 6 vacancies were off by a factor of 1.6 on average (5 too high), and the 12 solutes in cobalt by a factor of 1.6 on average (11 too low). The worst was a magnetic solute, too low by a factor of 4.9 in r²SCAN, but within a quarter in three other functionals. The main method differed from 6 less certain values, among them Ru's only two, by a factor of 2.3 on average. We found no measurement for Rh, Ir or a compound.", "host": {"formula": "Al3Nb", "structure": "D022", "space group": "I4/mmm (139)", "a, b and c in r²SCAN, Å": [3.835, 3.835, 8.579]}, "defects": [{"defect": "O between the sites", "the added resistivity in the dilute limit, in µΩ·cm per at.%, as a mean over directions": {"r²SCAN": 20.9, "PBEsol": 21.9, "RPBE": 21.3, "LAK": 19.6}, "the methods' range, as % of their mean": 11, "that resistivity along each axis, in r²SCAN": {"a": 5.05, "c": 52.7}, "that resistivity from the small cell, in r²SCAN": {"relaxed": 20.7}, "the relaxed defect, in r²SCAN": {"nearest atoms' distances from it, Å (and those of their sites in the perfect crystal)": ["4 Al at 1.98 (1.93)", "1 Nb at 2.15 (1.96)", "1 Al at 2.45 (2.33)"], "largest move of a host atom, Å": 0.2, "swelling of the crystal at a fixed number of sites, Å³, from the stress": 6.7, "Bader charge, e": -1.94, "host atoms' median Bader charges, e": {"Nb": -0.6}}, "search": {"starts": 6, "of which ended in this form": 3, "next lowest ends, in r²SCAN": [{"eV higher, in the large cell": 0.18, "nearest atoms": {"Al": 3, "Nb": 1}, "shortest distance, Å": 1.77}, {"eV higher, in the small cell": 0.29, "nearest atoms": {"Al": 3, "Nb": 2}, "shortest distance, Å": 1.78}]}, "doubts": ["Some of these results are doubtful; see the notes after them."], "notes_on_the_results": {"doubts": ["Defects add very much in this crystal, as they do in semimetals. The value is only the slope at vanishing concentration, with the pure, cold crystal's Fermi level. A whole at.% would shift and blur the bands, and may add far less, as it may at room temperature."]}}, {"defect": "O bound to a vacancy on the Al site 2b", "the added resistivity in the dilute limit, in µΩ·cm per at.%, as a mean over directions": {"r²SCAN": 585.0, "PBEsol": 494.0, "RPBE": 479.0, "LAK": 593.0}, "the methods' range, as % of their mean": 21, "that resistivity along each axis, in r²SCAN": {"a": 583.0, "c": 588.0}, "that resistivity from the small cell, in r²SCAN": {"relaxed": 567.0, "with the host's atoms left on their sites": 485.0}, "the relaxed defect, in r²SCAN": {"nearest atoms' distances from it, Å (and those of their sites in the perfect crystal)": ["1 Al at 1.76 (1.54)", "1 Al at 1.86 (1.86)", "2 Nb at 2.15 (2.02)"], "largest move of a host atom, Å": 0.22, "distance from the site's middle, Å": 2.17, "swelling of the crystal at a fixed number of sites, Å³, from the stress": 6.8}, "search": {"starts": 6, "of which ended in this form": 3, "next lowest ends, in r²SCAN": [{"eV higher, in the small cell": 0.36, "nearest atoms": {"Al": 1, "Nb": 2}, "shortest distance, Å": 1.78}]}, "doubts": ["Some of these results are doubtful; see the notes after them."], "notes_on_the_results": {"doubts": ["Defects add very much in this crystal, as they do in semimetals. The value is only the slope at vanishing concentration, with the pure, cold crystal's Fermi level. A whole at.% would shift and blur the bands, and may add far less, as it may at room temperature."]}}, {"defect": "O bound to a vacancy on the Al site 4d", "the added resistivity in the dilute limit, in µΩ·cm per at.%, as a mean over directions": {"r²SCAN": 200.0, "PBEsol": 175.0, "RPBE": 171.0, "LAK": 213.0}, "the methods' range, as % of their mean": 22, "that resistivity along each axis, in r²SCAN": {"a": 85.6, "c": 429.0}, "that resistivity from the small cell, in r²SCAN": {"relaxed": 212.0, "with the host's atoms left on their sites": 156.0}, "the relaxed defect, in r²SCAN": {"nearest atoms' distances from it, Å (and those of their sites in the perfect crystal)": ["1 Al at 1.88 (1.80)", "2 Al at 1.88 (1.93)", "1 Nb at 2.15 (1.97)", "1 Al at 2.35 (2.32)"], "largest move of a host atom, Å": 0.18, "distance from the site's middle, Å": 2.05, "swelling of the crystal at a fixed number of sites, Å³, from the stress": 3.7, "Bader charge, e": -1.87, "host atoms' median Bader charges, e": {"Nb": -0.59}}, "search": {"starts": 10, "of which ended in this form": 1, "next lowest ends, in r²SCAN": [{"eV higher, in the small cell": 0.49, "nearest atoms": {"Al": 2, "Nb": 1}, "shortest distance, Å": 1.82}, {"eV higher, in the small cell": 0.5, "nearest atoms": {"Al": 2}, "shortest distance, Å": 1.78}, {"eV higher, in the small cell": 2.67, "nearest atoms": {"Al": 1, "Nb": 3}, "shortest distance, Å": 1.73}]}, "doubts": ["Some of these results are doubtful; see the notes after them."], "notes_on_the_results": {"doubts": ["Defects add very much in this crystal, as they do in semimetals. The value is only the slope at vanishing concentration, with the pure, cold crystal's Fermi level. A whole at.% would shift and blur the bands, and may add far less, as it may at room temperature."]}}, {"defect": "O bound to a vacancy on the Nb site", "the added resistivity in the dilute limit, in µΩ·cm per at.%, as a mean over directions": {"r²SCAN": 98.7, "PBEsol": 91.2, "RPBE": 102.0, "LAK": 119.0}, "the methods' range, as % of their mean": 27, "that resistivity along each axis, in r²SCAN": {"a": 114.0, "c": 68.6}, "that resistivity from the small cell, in r²SCAN": {"relaxed": 97.1, "with the host's atoms left on their sites": 95.9}, "the relaxed defect, in r²SCAN": {"nearest atoms' distances from it, Å (and those of their sites in the perfect crystal)": ["4 Al at 1.99 (1.99)"], "largest move of a host atom, Å": 0.1, "distance from the site's middle, Å": 1.6, "swelling of the crystal at a fixed number of sites, Å³, from the stress": -1.5, "Bader charge, e": -1.91, "host atoms' median Bader charges, e": {"Nb": -0.6}}, "search": {"starts": 6, "of which ended in this form": 3, "next lowest ends, in r²SCAN": [{"eV higher, in the small cell": 0.73, "nearest atoms": {"Al": 3}, "shortest distance, Å": 1.8}, {"eV higher, in the small cell": 1.35, "nearest atoms": {"Al": 4}, "shortest distance, Å": 1.9}, {"eV higher, in the small cell": 2.16, "nearest atoms": {"Al": 5}, "shortest distance, Å": 1.88}]}, "doubts": ["Some of these results are doubtful; see the notes after them."], "notes_on_the_results": {"doubts": ["Defects add very much in this crystal, as they do in semimetals. The value is only the slope at vanishing concentration, with the pure, cold crystal's Fermi level. A whole at.% would shift and blur the bands, and may add far less, as it may at room temperature."]}}], "where it sits": {"about": "Each place's energy over the lowest one's, in eV, with any host atom that it replaces returned to the crystal. Vibrations are left out, and this doesn't say how much dissolves. The energies depend on the host's chemical potentials, and are given at the two outer bounds, where one of its own point defects costs nothing. A compound that forms a second phase first can stop an eV or more short of either. A functional is left out if those defects lack it, or if in it they would form by themselves. A place that is lowest at both bounds is lowest at any composition, and otherwise these don't settle it.", "at the bound that is rich in Al": {"between the sites": {"r²SCAN": 1.93, "PBEsol": 1.81, "RPBE": 1.82}, "bound to a vacancy on the Al site 2b": {"r²SCAN": 4.06, "PBEsol": 3.89, "RPBE": 3.57}, "bound to a vacancy on the Al site 4d": {"r²SCAN": 3.98, "PBEsol": 3.76, "RPBE": 3.51}, "bound to a vacancy on the Nb site": {"r²SCAN": 0.0, "PBEsol": 0.0, "RPBE": 0.0}}, "at the bound that is rich in Nb": {"between the sites": {"r²SCAN": 0.0, "PBEsol": 0.0, "RPBE": 0.0}, "bound to a vacancy on the Al site 2b": {"r²SCAN": 1.07, "PBEsol": 1.08, "RPBE": 0.83}, "bound to a vacancy on the Al site 4d": {"r²SCAN": 0.99, "PBEsol": 0.96, "RPBE": 0.77}, "bound to a vacancy on the Nb site": {"r²SCAN": 1.26, "PBEsol": 1.16, "RPBE": 0.94}}, "halfway between those": {"between the sites": {"r²SCAN": 0.34, "PBEsol": 0.33, "RPBE": 0.44}, "bound to a vacancy on the Al site 2b": {"r²SCAN": 1.94, "PBEsol": 1.91, "RPBE": 1.73}, "bound to a vacancy on the Al site 4d": {"r²SCAN": 1.86, "PBEsol": 1.79, "RPBE": 1.67}, "bound to a vacancy on the Nb site": {"r²SCAN": 0.0, "PBEsol": 0.0, "RPBE": 0.0}}}, "series": ["The resistivity of O between the sites in conductors for wiring (those whose own defects typically add over 60 µΩ·cm per at.%)", "The resistivity of foreign atoms between the sites of Al3Nb", "The resistivity of O in place of an atom in conductors for wiring (those whose own defects typically add over 60 µΩ·cm per at.%)", "The resistivity of foreign atoms on the Al site 2b of Al3Nb", "The resistivity of foreign atoms on the Al site 4d of Al3Nb", "The resistivity of foreign atoms on the Nb site of Al3Nb"], "structures, in r²SCAN": {"crystal": {"primitive vectors, Å": [[-3.8346, 0.0, 0.0], [0.0, 3.8346, 0.0], [1.9173, -1.9173, -4.2896]], "atoms, Å": ["Al -1.9173 1.9173 0", "Al 0 1.9173 -2.1448", "Al -1.9173 0 -2.1448", "Nb 0 0 0"], "supercell, in primitive vectors": [[2, 2, 4], [-1, -5, -2], [3, -1, -2]]}, "O between the sites": {"place in the crystal, Å": [0.0, 0.0, -1.956], "nearest atoms, from there": ["O 0 0 0", "Al 0 -1.965 -0.255", "Al 0 1.965 -0.255", "Al -1.965 0 -0.255", "Al 1.965 0 -0.255", "Nb 0 0 2.151", "Al 0 0 -2.451", "Al -1.922 -1.922 1.995", "Al -1.922 1.922 1.995", "Al 1.922 -1.922 1.995", "Al 1.922 1.922 1.995", "Nb -1.924 1.924 -2.343", "Nb -1.924 -1.924 -2.343", "Nb 1.924 1.924 -2.343", "Nb 1.924 -1.924 -2.343", "Nb 0 -3.818 1.946", "Nb 0 3.818 1.946", "Nb -3.818 0 1.946", "Nb 3.818 0 1.946", "Al -1.928 -3.835 -0.188", "Al -1.928 3.835 -0.188", "Al -3.835 -1.928 -0.188", "Al -3.835 1.928 -0.188", "Al 3.835 -1.928 -0.188", "Al 1.928 -3.835 -0.188", "Al 1.928 3.835 -0.188", "Al 3.835 1.928 -0.188"]}, "O bound to a vacancy on the Al site 2b": {"place in the crystal, Å": [-1.917, 1.917, 0.0], "nearest atoms, from there": ["O 0 -2.08 0.612", "Nb -1.958 1.943 0.001", "Nb 1.958 1.943 0.001", "Al 0 1.862 2.06", "Al 0 1.876 -2.075", "Al 1.902 -0.015 -2.077", "Al -1.902 -0.015 -2.077", "Nb 2.046 -1.938 -0.019", "Nb -2.046 -1.938 -0.019", "Al -1.965 0.021 2.119", "Al 1.965 0.021 2.119", "Al 0 -1.898 -2.204", "Al 0 -1.893 2.362", "Al 0 3.79 -0.003", "Al 0 -3.79 -0.127", "Al -3.835 0.016 -0.017", "Al 3.835 0.016 -0.017", "Nb 0 -0.007 4.267", "Nb 0 -0.004 -4.288", "Al -1.91 3.822 2.135", "Al 1.91 3.822 2.135", "Al 1.92 -3.815 -2.143", "Al -1.92 -3.815 -2.143", "Al -1.909 3.825 -2.137", "Al 1.909 3.825 -2.137", "Al -3.833 1.915 -2.139", "Al 3.833 1.915 -2.139"]}, "O bound to a vacancy on the Al site 4d": {"place in the crystal, Å": [0.0, 1.917, -2.145], "nearest atoms, from there": ["O -2.04 0 -0.174", "Al 1.785 1.8 -0.005", "Al 1.785 -1.8 -0.005", "Al -1.778 -1.85 0.068", "Al -1.778 1.85 0.068", "Al 1.847 0 2.105", "Al -1.854 0 2.171", "Al 0.018 1.875 -2.16", "Al 0.018 -1.875 -2.16", "Nb 1.951 0 -2.205", "Nb 0.003 -1.977 2.219", "Nb 0.003 1.977 2.219", "Nb -1.929 0 -2.321", "Al 3.796 0 -0.001", "Al 0.016 -3.813 0.005", "Al 0.016 3.813 0.005", "Al -3.909 0 0.066", "Al 0.005 0 4.299", "Al 0.005 0 -4.326", "Nb -1.905 3.805 -2.137", "Nb -1.905 -3.805 -2.137", "Al 3.829 1.917 -2.133", "Al 3.829 -1.917 -2.133", "Nb 3.823 1.908 2.15", "Nb 3.823 -1.908 2.15"]}, "O bound to a vacancy on the Nb site": {"place in the crystal, Å": [0.0, 0.0, 0.0], "nearest atoms, from there": ["O 0 0 -1.603", "Al -1.866 -1.866 0.045", "Al -1.866 1.866 0.045", "Al 1.866 -1.866 0.045", "Al 1.866 1.866 0.045", "Al 0 -1.907 -2.156", "Al 0 1.907 -2.156", "Al -1.907 0 -2.156", "Al 1.907 0 -2.156", "Al -1.939 0 2.158", "Al 0 1.939 2.158", "Al 1.939 0 2.158", "Al 0 -1.939 2.158", "Nb 0 -3.814 -0.001", "Nb 0 3.814 -0.001", "Nb -3.814 0 -0.001", "Nb 3.814 0 -0.001", "Al 0 0 4.23", "Al 0 0 -4.386", "Al -1.919 -3.819 -2.131", "Al -1.919 3.819 -2.131", "Al -3.819 -1.919 -2.131", "Al -3.819 1.919 -2.131", "Al 3.819 -1.919 -2.131", "Al 1.919 -3.819 -2.131", "Al 1.919 3.819 -2.131", "Al 3.819 1.919 -2.131"]}}, "run_times": ["r²SCAN relaxation of the perfect crystal in our DFT code (4 atoms): 12 s on 8 vCPUs (AMD EPYC).", "r²SCAN relaxations from several starts, without symmetry, in our DFT code, 4 runs (64 to 65 atoms): 788 to 1,662 s each on 16 vCPUs (AMD EPYC 9755, AMD EPYC 9R45, Intel Xeon, Intel Xeon 6975P-C).", "r²SCAN relaxation in our DFT code, 3 runs (256 to 257 atoms): 325 to 864 s each on 16 vCPUs (Intel Xeon, Intel Xeon 6975P-C).", "r²SCAN relaxation in our DFT code, in which at least one calculation stopped for want of memory, 2 runs: 194 to 856 s each on 16 vCPUs (AMD EPYC 9R45, Intel Xeon).", "r²SCAN relaxation in our DFT code, 2 runs (256 to 257 atoms): 30 to 39 s each on one H100.", "r²SCAN search for lower electronic states in our DFT code, 4 runs (64 to 65 atoms): 287 to 450 s each on 16 vCPUs (AMD EPYC, Intel Xeon, Intel Xeon 6975P-C).", "PBEsol stresses of the perfect crystal, for its volume, in our DFT code (4 atoms): 12 s on 8 vCPUs (AMD EPYC).", "PBEsol search for lower electronic states in our DFT code, 4 runs (64 to 65 atoms): 111 to 201 s each on 16 vCPUs (AMD EPYC, Intel Xeon, Intel Xeon 6975P-C).", "RPBE stresses of the perfect crystal, for its volume, in our DFT code (4 atoms): 12 s on 8 vCPUs (AMD EPYC).", "RPBE search for lower electronic states in our DFT code, 4 runs (64 to 65 atoms): 62 to 216 s each on 16 vCPUs (AMD EPYC, AMD EPYC 9R45, Intel Xeon, Intel Xeon 6975P-C).", "r²SCAN residual resistivity in our DFT code, 15 runs (64 to 257 atoms): 11 to 50 s each on one H100.", "r²SCAN single point on the perfect supercell in our DFT code, 2 runs (64 to 256 atoms): 6 to 33 s each on 16 vCPUs (AMD EPYC).", "r²SCAN single point on the perfect supercell in our DFT code (256 atoms): 9 s on one H100.", "PBEsol residual resistivity in our DFT code, 8 runs (256 to 257 atoms): 25 to 45 s each on one H100.", "PBEsol single point on the perfect supercell in our DFT code (256 atoms): 26 s on 16 vCPUs (AMD EPYC).", "PBEsol single point on the perfect supercell in our DFT code (256 atoms): 9 s on one H100.", "RPBE residual resistivity in our DFT code, 8 runs (256 to 257 atoms): 22 to 44 s each on one H100.", "RPBE single point on the perfect supercell in our DFT code (256 atoms): 29 s on 16 vCPUs (AMD EPYC).", "RPBE single point on the perfect supercell in our DFT code (256 atoms): 9 s on one H100.", "LAK stresses of the perfect crystal, for its volume, in our DFT code (4 atoms): 38 s on 8 vCPUs (Intel Xeon).", "LAK residual resistivity in our DFT code, 8 runs (256 to 257 atoms): 36 to 52 s each on one H100.", "r²SCAN stresses of the perfect crystal, for its volume, in our DFT code (4 atoms): 24 s on 8 vCPUs (AMD EPYC)."]}